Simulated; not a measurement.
{"formula": "Cs2WO4", "space_group": "C2/m", "property": "band gap", "method": {"name": "HSE06, without phonons or spin–orbit coupling, but for the values that name the coupling", "program": "dft"}, "notes": ["The change that spin–orbit coupling makes to the gap is from HSE06 made self-consistent with it.", "Coordinates of k are in the reciprocal axes of the conventional cell."], "values": {"band_gap_eV": 6.31, "gap_type": "indirect", "valence_top_at": "zone-boundary point k = (1, 0, −0.5)", "conduction_bottom_at": "Γ", "least_direct_gap_eV": 6.37, "least_direct_gap_at": "Γ", "band_gap_with_spin_orbit_eV": 6.31, "least_direct_gap_with_spin_orbit_eV": 6.36}, "structure": {"cell": {"a": 13.524, "b": 6.516, "c": 8.245, "beta": 115.69}, "sites": [["Cs", "4i", 0.0118, 0, 0.242], ["Cs", "4i", 0.3415, 0, 0.2589], ["W", "4i", 0.3294, 0, 0.7819], ["O", "4i", 0.1862, 0, 0.6342], ["O", "4i", 0.4102, 0, 0.6589], ["O", "8j", 0.1411, 0.2761, 0.081]], "relaxed_in": "r²SCAN", "starting_structure": "a calculated one from the Materials Project"}, "ground_state": {"method": "r²SCAN", "program": "dft", "energy_above_hull_meV_per_atom": 0, "band_gap_eV": 5.38, "band_gap_with_spin_orbit_eV": 5.39, "magnetic_order": "none"}, "notes_on_the_results": {"on_the_method": {"known_error": "In our tests on 35 oxides of early transition metals to which it gave over 4 eV, HSE06's gap was always wider than the measured one, mostly an edge of absorption, by 1.0 eV on average."}}, "run_times": {"this_property": ["HSE06 single point with band energies (14 atoms, 16 k-points, bands at 5 k-points): 7 s on 16 vCPUs (AMD EPYC).", "HSE06 single point (14 atoms, 12 k-points): 4 s on 16 vCPUs (AMD EPYC).", "HSE06+SOC single point (14 atoms, 12 k-points): 61 s on 16 vCPUs (Intel Xeon).", "Together these used 19 vCPU-minutes."]}}